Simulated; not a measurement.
{"formula": "CaBi2O6", "space_group": "P-31m", "property": "surface energy and band edges", "of": {"face": "(1 1 -2 1)", "termination": "half a plane of Bi, with O at 0.12 Å beneath it as cut"}, "method": {"name": "r²SCAN on a slab, with HSE06 for the band edges that are marked so", "program": "dft", "known_error": "In our tests on ten faces, ionisation energies were on average 0.4 eV off in HSE06 and 0.8 in r²SCAN, and up to 1.1 and 1.7 too low (MgO), and seven faces' affinities 0.3 and 0.4 eV off on average, and up to 0.9 and 1.2; the surface energy is untested."}, "notes": ["The band edges are the crystal's own, and leave out the face's states in the gap.", "The cut leaves half of one plane on each side, and a face that ends in a whole plane can have very different values.", "The cut breaks 11.0 Bi–O (2.11 Å) and 7.3 Ca–O (2.41 Å) bonds per nm², for the two new faces together.", "The slab is bare and stoichiometric. A learned potential (PET-OMat) chose its cut and starting positions, from which r²SCAN relaxed it, with its middle held. A reconstruction may have been missed.", "The remaining notes are on the crystal's structure and ground state.", "The gap in r²SCAN is typically 20 to 30% too narrow, by our tests."], "caution": "Some of these results are doubtful; see the notes after them.", "structure": {"cell": {"a": 5.534, "c": 5}, "sites": [["Ca", "1a", 0, 0, 0], ["Bi", "2d", "1/3", "2/3", 0.5], ["O", "6k", 0.36, 0, 0.2713]], "relaxed_in": "r²SCAN", "starting_structure": "a calculated one from the Open Quantum Materials Database", "slab": {"atoms": 144, "thickness_A": 19.4, "surface_cell": {"a": 7.46, "b": 14.92, "gamma": 100.0}}}, "values": {"surface_energy_J_per_m2": 0.78, "ionisation_energy_eV": 6.78, "electron_affinity_eV": 5.17, "ionisation_energy_hse06_eV": 7.69, "electron_affinity_hse06_eV": 5.05, "gap_at_face_eV": 0.71, "filled_surface_states_above_valence_top_eV": 0.9, "tensile_surface_stress_averaged_over_directions_N_per_m": 2.8, "outer_atoms_move_out_from_slab_middle_A": {"Bi": -0.52}}, "ground_state": {"method": "r²SCAN", "program": "dft", "energy_above_hull_meV_per_atom": 28, "magnetic_order": "none"}, "notes_on_the_results": {"notes": ["Relaxing forms new O–O bonds of 1.39 Å.", "It moves Bi atoms by up to 1.5 Å, so the values are of a face that has rearranged, and may no longer end as it was cut.", "The values leave out spin–orbit coupling, which takes the crystal's gap from 1.61 to 1.65 eV, and can move both band edges.", "The remaining notes are on the crystal's structure and ground state.", "Learned potentials relaxed some other structures of this formula and put them higher, and DFT didn't calculate them, so one may still be lower."]}, "run_times": {"this_property": ["The learned potential PET-OMat, first guess at the structure, which DFT may not use (9 atoms): 9 s on 4 vCPUs (AMD EPYC).", "The learned potential PET-OMat, screening and relaxations of candidate slabs, 3 runs (at most 128 atoms): from 44 s (1 face) to 7.4 min (12 faces) on 16 vCPUs, summing to 9.9 min.", "r²SCAN relaxation in a fixed cell (54 atoms, 6 k-points, cell with vacuum, 6 steps): 74 s on 4 vCPUs (Intel Xeon 6975P-C).", "r²SCAN relaxation in a fixed cell, 5 runs (cell with vacuum): from 19 s (27 atoms, 9 k-points, 6 steps) to 2.5 min (144 atoms, 6 k-points, 7 steps) on 16 vCPUs (AMD EPYC), summing to 5.3 min.", "r²SCAN single point, 5 runs: from 8 s (18 atoms, 60 k-points) to 79 s (18 atoms, 112 k-points) on 4 vCPUs, summing to 3.0 min.", "r²SCAN single point, 7 runs (cell with vacuum): from 10 s (27 atoms, 12 k-points) to 1.7 min (144 atoms, 8 k-points) on 16 vCPUs (AMD EPYC), summing to 4.9 min.", "r²SCAN single point with band energies, 3 runs (cell with vacuum): from 42 s (45 atoms, 12 k-points, bands at 29 k-points) to 4.5 min (144 atoms, 8 k-points, bands at 17 k-points) on 16 vCPUs (AMD EPYC), summing to 6.7 min.", "r²SCAN single point with band energies (9 atoms, 80 k-points, bands at 1 k-point): 3 s on 4 vCPUs (AMD EPYC).", "HSE06 single point with band energies (9 atoms, 80 k-points, bands at 1 k-point): 9 s on 16 vCPUs (AMD EPYC).", "HSE06 single point, 2 runs (6 k-points, cell with vacuum): 4.7 min (27 atoms) and 16 min (54 atoms) on 16 vCPUs (AMD EPYC).", "HSE06 single point (90 atoms, 6 k-points, cell with vacuum): 3.7 h on 32 vCPUs (AMD EPYC).", "Together these used 130 vCPU-hours.", "These runs were for 3 cuts of its faces together."]}}